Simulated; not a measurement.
{"material": "amorphous Al₇₃Ta₂₇ oxide", "nominal_atomic_percent": {"Al": 26.35, "O": 63.9, "Ta": 9.75}, "how_its_cells_were_made": "The learned potential PET-MAD-S 1.6 cooled 6 melts of about 100 atoms (starting temperature 3700 to 4300 K) at 82 to 95 K/ps, with its pressure corrected to DFT's, to 45% of their starting temperature, and then to 300 K in a few ps. VASP, in r²SCAN+rVV10 without spin, then relaxed each glass's atoms and volume at 0 K. Springs kept the hot anions from pairing. So fast a quench leaves more disorder than a real glass has, and the composition may really crystallise or unmix.", "cell": "Number 3 of 6. One cell's values scatter about the glass's.", "atoms_in_the_cell": {"Al": 27, "O": 63, "Ta": 9}, "structure": {"method": "A learned potential's quench, last relaxed in r²SCAN+rVV10 by our DFT code.", "cubic_cell_side_angstrom": 10.238, "positions_angstrom": {"Al": [[2.4, 10.11, 2.1], [3.34, 9.49, 5.01], [5.79, 1.89, 7.25], [7.49, 3.36, 2.58], [5.09, 2.15, 4.42], [5.98, 3.6, 9.81], [1.61, 6.77, 5.36], [8.63, 6.02, 6.17], [8.91, 8.38, 0.67], [0.64, 9.85, 5.79], [8.93, 2.63, 5.86], [0.43, 7.1, 8.11], [3.24, 2.07, 9.04], [9.45, 7.51, 3.69], [2.76, 2.19, 6.13], [10.17, 1.85, 8.96], [5.18, 1.66, 1.43], [2.94, 4.97, 7.79], [4.53, 6.67, 5.79], [3.67, 7.28, 3.12], [6.67, 6.27, 3.67], [0.45, 4.3, 7.24], [6.0, 4.56, 6.64], [1.07, 9.71, 9.5], [5.82, 9.53, 9.66], [9.67, 4.68, 3.92], [1.19, 7.38, 1.08]], "O": [[9.94, 1.28, 5.13], [2.2, 0.58, 5.69], [1.69, 1.18, 8.99], [8.78, 1.95, 2.11], [8.39, 6.09, 4.33], [9.99, 7.71, 2.02], [7.89, 6.98, 0.79], [9.95, 2.69, 7.43], [4.03, 9.72, 9.49], [2.05, 3.66, 6.77], [1.09, 0.91, 2.76], [5.76, 2.98, 5.76], [0.85, 3.57, 3.72], [6.07, 0.31, 8.15], [9.87, 9.16, 4.32], [2.76, 6.72, 1.69], [0.89, 5.63, 0.64], [5.84, 5.76, 5.08], [0.5, 6.3, 4.11], [7.38, 5.45, 7.13], [8.34, 3.3, 4.23], [6.18, 0.25, 0.89], [10.23, 7.95, 9.74], [9.12, 4.58, 2.09], [3.18, 6.41, 4.63], [9.91, 10.03, 7.36], [9.68, 7.32, 6.67], [4.92, 0.41, 4.91], [6.93, 2.65, 0.79], [1.75, 3.18, 1.04], [1.87, 9.1, 0.77], [7.33, 4.89, 10.03], [1.64, 6.04, 7.04], [9.66, 4.53, 5.84], [4.82, 8.25, 4.79], [1.79, 8.53, 8.31], [10.05, 5.39, 8.59], [6.07, 3.38, 8.12], [4.86, 4.93, 0.23], [3.95, 1.84, 7.41], [4.42, 5.32, 7.01], [7.53, 0.48, 4.03], [3.38, 2.59, 4.5], [8.63, 9.76, 1.81], [3.44, 4.25, 2.39], [5.32, 6.99, 2.45], [9.96, 0.45, 10.16], [4.61, 2.31, 10.13], [5.44, 7.7, 9.88], [2.97, 6.27, 9.3], [9.71, 3.18, 10.07], [2.79, 3.84, 9.15], [5.88, 2.39, 2.91], [7.31, 8.94, 6.37], [7.76, 9.31, 9.56], [4.3, 7.91, 7.14], [1.86, 8.49, 5.6], [3.03, 8.99, 3.26], [3.55, 1.2, 2.07], [8.24, 1.51, 8.96], [6.68, 5.0, 2.41], [7.64, 1.48, 6.56], [7.33, 8.05, 3.65]], "Ta": [[9.39, 0.65, 3.42], [2.22, 2.78, 2.83], [6.5, 9.32, 4.74], [9.28, 4.87, 0.21], [8.03, 10.2, 7.7], [6.16, 6.25, 0.83], [3.59, 8.03, 8.8], [8.06, 0.97, 0.57], [2.75, 4.83, 0.69]]}}, "density": {"method": "The volume that VASP's r²SCAN+rVV10 gave after the learned potential's quench.", "known_error": "It was 4% from the measured density (root mean square) in 45 oxide glasses and dense films.", "g_per_cm3": 5.21}, "thermal_conductivity": {"method": "Calculated by the harmonic theory of Allen and Feldman, in r²SCAN+rVV10 without spin, by our plane-wave PAW DFT code. That relaxed the cell's atoms again at its volume, to 0.003 eV/Å, and found its force constants by perturbation theory, at 500 eV and Γ. They were interpolated to 4×4×4 wavevectors, with the long-ranged forces of the Born charges. A mode's diffusivity sums its couplings to the others by the heat flux, and we gave that sum's delta function a Gaussian's standard deviation of 1.5 meV, which is four spacings of the lower half of the modes. The modes have Bose–Einstein statistics, and the structure is frozen at every temperature. Anharmonicity, the long free paths of sound waves, any electrons' heat and a film's interfaces are left out.", "known_error": "It usually reads low, and it failed its check on films. For about 55 bulk oxide glasses at room temperature, it gave a median 0.8 of the measured value, and 0.65 to 1.1 for eight in ten. About a quarter of those were measured as diffusivities, which we multiplied by our own heat capacities. For 19 oxide and nitride films the median was 0.8 too, but that range was 0.5 to 1.6, and it predicted the changes between one laboratory's films no better than assuming none. In–Zn and In–Ga–Zn oxides read 0.45 to 0.75, and no oxide of Hf or Zr could be checked. Other temperatures are nearly unchecked, and the cold values can be much lower still, as Si₃N₄'s was at 100 K.", "at_300_k_w_per_m_k": 1.12, "along_x_y_and_z_at_300_k_w_per_m_k": [1.13, 1.08, 1.13], "by_temperature_w_per_m_k": {"100 K": 0.422, "150 K": 0.666, "200 K": 0.86, "250 K": 1.01, "300 K": 1.12, "400 K": 1.26, "500 K": 1.34, "600 K": 1.39}}, "dielectric_response": {"method": "Perturbation theory in r²SCAN+rVV10 by our DFT code, on a shifted 2×2×2 mesh, with the ions' part from the harmonic modes at Γ. One soft mode can dominate that part in a cell.", "known_error": "These weren't themselves checked against measurements. In 356 oxide cells both constants were a median 2% above those of a method in VASP, whose static constant erred by about 25% against measured oxides. That one was 1.6 to 1.8 times too high for five of nine films with much La or Zr, and only 0.4 to 0.6 of the four highest measured constants, those of Nb₂O₅, SrTa₂O₆, LaLuO₃ and a bismuth borate.", "electronic_dielectric_constant": 3.48, "static_dielectric_constant": 12.8, "mean_born_charges_e": {"Al": 2.99, "O": -2.06, "Ta": 5.46}}, "run_times": ["r²SCAN+rVV10 relaxation, perturbation theory with a field and Allen–Feldman sums in our DFT code (99 atoms): 381 s on 16 vCPUs (AMD EPYC)."]}